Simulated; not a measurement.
{"formula": "BaPtO3", "space_group": "P6_3cm", "property": "electric field gradients and quadrupole couplings", "method": {"name": "r²SCAN", "program": "dft", "known_error": "In our tests on 74 crystals, 83 quadrupole couplings of various elements lay typically 10% from the measured ones, and within 25% four times in five, though small ones can be far off."}, "notes": ["The gradients are for atoms at rest. Vzz is the tensor's principal value of largest size. A coupling is the size of eQVzz/h, for the isotope's tabulated quadrupole moment Q (Stone, IAEA, INDC(NDS)-0833, 2021). A site's number counts its element's sites in the structure's order.", "Spin–orbit coupling is left out, which can move the gradients at and beside Pt. In our tests it moved some heavy elements' by next to nothing, and Bi's in Bi₂Se₃ by over half.", "The remaining notes are on the crystal's structure and ground state.", "In our tests on compounds of Rh, Ir, Pd, Pt or Au with oxygen or a halogen, the gap in r²SCAN was typically 30 to 50% narrower than HSE06's, which may itself be too wide.", "With spin–orbit coupling a gap in r²SCAN is usually too narrow, so it needn't be nearer the real one than the gap without."], "caution": "Some of these results are doubtful; see the notes after them.", "structure": {"cell": {"a": 9.802, "c": 5.587}, "sites": [["Ba", "6c", 0.3342, 0, 0], ["Pt", "2a", 0, 0, 0.1217], ["Pt", "4b", "1/3", "2/3", 0.3719], ["O", "6c", 0.1513, 0, 0.3702], ["O", "12d", 0.1827, 0.5154, 0.6234]], "relaxed_in": "r²SCAN", "starting_structure": "a guess, made by putting other elements into another crystal's structure, and relaxing or resizing it with learned potentials"}, "values": {"sites": {"Ba": {"Vzz_1e21_V_per_m2": 7.42, "asymmetry": 0.02, "isotope": "137Ba", "quadrupole_coupling_size_MHz": 42.3, "highest_NQR_line_MHz": 21.2}, "Pt1": {"Vzz_1e21_V_per_m2": null}, "Pt2": {"Vzz_1e21_V_per_m2": null}, "O1": {"Vzz_1e21_V_per_m2": -13.4, "asymmetry": 0.3, "Vzz_axis": "at right angles to c", "isotope": "17O", "quadrupole_coupling_size_MHz": 8.26, "highest_NQR_line_MHz": 2.44}, "O2": {"Vzz_1e21_V_per_m2": -13.3, "asymmetry": 0.32, "Vzz_axis": "at right angles to c", "isotope": "17O", "quadrupole_coupling_size_MHz": 8.25, "highest_NQR_line_MHz": 2.43}}}, "ground_state": {"method": "r²SCAN", "program": "dft", "energy_above_hull_meV_per_atom": 0, "magnetic_order": "none"}, "notes_on_the_results": {"notes": ["In 10²¹ V/m², Vzz comes out as +5.65 (asymmetry 0.00) at Pt1 and +5.59 (asymmetry 0.00) at Pt2. That isn't given as a value, since it's what is left of large parts that cancel, on which our codes have disagreed.", "By Löwdin's projections, O1's p orbital along the axis of Vzz holds 1.84 electrons, and the two across it 1.53 each on average; O2's p orbital along the axis of Vzz holds 1.84 electrons, and the two across it 1.53 each on average. These counts move charge from anions to cations, so they compare only between sites with like neighbours, and to about 0.03 electron. In our tests such counts followed large changes of a gradient, but not always those of about 10%.", "The remaining notes are on the crystal's structure and ground state.", "The ground state's band edges weren't searched for again with spin–orbit coupling, so its gap with that may be too wide."]}, "run_times": {"this_property": ["r²SCAN single point with electric field gradients (30 atoms, 112 k-points): 43 s on 4 vCPUs (AMD EPYC).", "r²SCAN single point (30 atoms, 112 k-points): 58 s on 4 vCPUs (AMD EPYC).", "Together these used 6.7 vCPU-minutes."]}}